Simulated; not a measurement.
{"formula": "Ca2Pt5Si2", "space_group": "P4/mmm", "property": "orbital make-up of the electronic states", "method": {"name": "r²SCAN, with Löwdin's projections of the states", "program": "our DFT code", "known_error": "In our tests on 61 crystals, our DFT code and VASP agreed within 0.05 eV on a centre and 1 point on a share nine times in ten, but another choice of orbitals often changes a share by 10 to 60% of itself, and typically moves a centre by 0.1 eV, or by 0.3 for an early metal's d and 0.7 for a metal's p."}, "notes": ["Our DFT code projects the states on free atoms' orbitals, made orthogonal by Löwdin's method, and our own script averages over energy, so counts and shares are approximate.", "A shell's centre is the mean energy of the middle 80% of its filled states, over all its element's atoms, and its marks are the means around their 10% and 90% points. Its count includes its share of the bonds, so a formally empty shell has one too.", "Energies are from the Fermi level, and states are counted down to −12 eV, or −17 for Si 3p. A shell may have gaps between its marks, so its centre is a mean and needn't be a level. Weight in a distant band can pull a mark far out, and the centre too.", "Densities of states are of both spins, and are converged to about 5%, except beside narrow peaks and in dips. Those at the Fermi level are averaged over about 0.1 eV, so beside a steep edge they take in its tail.", "The rest of the states lies in shells that aren't named, such as most elements' outer s, or in no orbital, as between the atoms. Most metals' empty p shells aren't projected on, so their neighbours' counts and shares take in part of that weight.", "The empty d shell of Ca is projected on for the shares, and not for the counts.", "The d shell of Ca is wide enough to take in part of the neighbours' states, so its weight at the Fermi level can be too high.", "These states are calculated without spin–orbit coupling, which would split Pt 5d."], "values": {"filled_shells": {"Pt 5d": {"electrons_per_atom": 9.1, "centre_eV": -3.52, "lower_mark_eV": -5.6, "upper_mark_eV": -1.6}, "Si 3p": {"electrons_per_atom": 3.0, "centre_eV": -4.45, "lower_mark_eV": -7.3, "upper_mark_eV": -1.0}}, "states_at_the_fermi_level_per_eV_per_atom": 0.33, "mean_states_per_eV_per_atom_in_ranges_from_the_fermi_level": {"−1.5 to 0 eV": 0.42, "−0.3 to 0 eV": 0.28, "0 to 0.3 eV": 0.32, "0 to 1.5 eV": 0.32}, "shares_at_the_fermi_level_percent": {"Pt 5d": 46, "Si 3p": 24, "Ca 3d": 9, "the rest": 21}, "states_at_the_fermi_level_per_eV_per_atom_of_its_element": {"Ca 3d": 0.14, "Pt 5d": 0.27, "Si 3p": 0.36}}, "structure": {"cell": {"a": 4.129, "c": 9.022}, "sites": [["Ca", "1a", 0, 0, 0], ["Ca", "1b", 0, 0, 0.5], ["Pt", "1c", 0.5, 0.5, 0], ["Pt", "4i", 0, 0.5, 0.2349], ["Si", "2h", 0.5, 0.5, 0.3644]], "relaxed_in": "r²SCAN", "starting_structure": "a calculated one from the Alexandria database"}, "ground_state": {"method": "r²SCAN", "program": "our DFT code", "energy_above_hull_meV_per_atom": 77, "magnetic_order": "none"}, "notes_on_the_results": {"notes": ["Within 1.5 eV of the Fermi level the density of states, per eV and atom and averaged over about 0.1 eV, is highest (0.63) at −1.25 eV. Within 1.5 eV of the Fermi level it is lowest (0.25) at the upper end of that range."]}, "run_times": {"this_property": ["Our DFT code, r²SCAN single point with density of states, 2 runs (9 atoms, 324 k-points, 2,048-point k-mesh for the density of states): 13 to 14 s each on 16 vCPUs (AMD EPYC).", "Of these, the runs added for the analysis of the shells (methods run: r²SCAN) used 3.7 vCPU-minutes.", "Of these, the runs added for the analysis of the Fermi level (methods run: r²SCAN) used 3.5 vCPU-minutes.", "A calculation may also rest on runs that weren't added for it."]}}